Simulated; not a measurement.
{"formula": "Rb2BeSe2", "space_group": "Ibam", "property": "band gap", "method": {"name": "HSE06, without phonons or spin–orbit coupling, but for the values that name the coupling", "program": "dft", "known_error": "In our tests on 150 semiconductors to which it gave 1 to 4 eV, HSE06 missed the measured gap by 0.3 eV on average, and was up to about 1 eV too narrow in ionic ones."}, "notes": ["Coordinates of k are in the reciprocal axes of the conventional cell."], "caution": "The crystal's structure or ground state is in some doubt; see the notes after the results.", "values": {"band_gap_eV": 3.48, "gap_type": "indirect", "valence_top_at": "zone-boundary point k = (0, 1, 0)", "conduction_bottom_at": "Γ", "least_direct_gap_eV": 3.73, "least_direct_gap_at": "Γ", "band_gap_with_spin_orbit_eV": 3.47}, "structure": {"cell": {"a": 6.996, "b": 13.397, "c": 6.151}, "sites": [["Rb", "8j", 0.1671, 0.3536, 0], ["Be", "4a", 0, 0, 0.25], ["Se", "8j", 0.1672, 0.0933, 0]], "relaxed_in": "r²SCAN+rVV10", "starting_structure": "a calculated one, made by putting other elements into a structure from the Materials Project or the Crystallography Open Database and relaxing it with the learned potential PET-OMat"}, "ground_state": {"method": "r²SCAN+rVV10", "program": "dft", "energy_above_hull_meV_per_atom": 0, "band_gap_eV": 3.0, "magnetic_order": "none"}, "notes_on_the_results": {"notes": ["The gap with spin–orbit coupling is HSE06's, less the 0.01 eV that the coupling takes from the gap in r²SCAN on this structure.", "The remaining notes are on the crystal's structure and ground state.", "Learned potentials relaxed some other structures of this formula and put them higher, and DFT didn't calculate them, so one may still be lower."]}, "run_times": {"this_property": ["HSE06 single point with band energies (10 atoms, 16 k-points, bands at 4 k-points): 7 s on 16 vCPUs (AMD EPYC).", "r²SCAN single point, 2 runs (10 atoms): 12 s (32 k-points) and 13 s (128 k-points) on 4 vCPUs (Intel Xeon).", "r²SCAN single point with band energies, 2 runs (10 atoms, 32 k-points): 8 s (bands at 8 k-points) and 14 s (bands at 60 k-points) on 4 vCPUs (Intel Xeon).", "r²SCAN+SOC single point with band energies (10 atoms, 32 k-points, with a search for the band edges over many further k-points): 8 s on 16 vCPUs (AMD EPYC).", "Together these used 7.1 vCPU-minutes.", "Of these, the runs added for a study of the band edges with spin–orbit coupling (methods run: r²SCAN, r²SCAN+SOC) used 5.3 vCPU-minutes.", "A calculation may also rest on runs that weren't added for it."]}}